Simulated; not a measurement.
{"series": "on α-cristobalite SiO₂(101) with 4.9 single silanols per nm²: first SiH₂Me₂ binds at O–H and loses H as H₂; and in this step HY replaces the grafted group's H with Y, releasing H₂", "what_changes": "the molecule HY", "about": "These values are gathered from the members' own records, and the series may have further members that aren't given here. A pair of members is compared in the methods that have both. The methods disagree on it if two put it in opposite orders, each by more than any stated margin, and it's otherwise too close to tell if one is within that margin. Signs are counted likewise. A percentage is null where the mean size is within the margin. Agreement between methods doesn't show that they're right.", "quantities": [{"quantity": "the barrier from the lowest earlier minimum on the surface to the saddle, in eV", "methods_and_checks": ["Plane-wave PAW DFT on slabs in VASP 6.6.1, with no zero-point terms. A learned potential proposed the structures, r²SCAN+rVV10 converged them, and any other method is a single point on those. This sort of step missed our check against measurements. Against 4 measured apparent activation energies, of silanes with silica's OH and of water with Al–CH₃, with zero-point terms added, r²SCAN+rVV10 was off by 0.27 eV on average (31% of their mean size), and too low in 2. On the same structures the error was 0.26 eV (30%) in HSE06-D3(BJ), 0.28 eV (33%) in rev-vdW-DF2, 0.48 eV (56%) in RPBE. Of 5 differences over 0.3 eV between those cases, r²SCAN+rVV10 had the right sign in 3, and was off by 0.45 eV (55%) on average. One reference was measured in supercritical CO₂, and one is our slope through two measured rates. No barrier of a metal precursor, or on a nitride, was checked. As a rough test of energies, one molecule's ligand exchanges in r²SCAN+rVV10 released this share of a whole cycle's measured heat, which includes the film's condensation: 72% for Al₂O₃. These checks, and any counts of repeated searches, are from calculations in our DFT code, another code. On our DFT code's structures for 81 cases, VASP's barriers and energies differed from that code's by a mean 0.016 eV in r²SCAN+rVV10 (1.4% of their mean size), by 0.009 eV or less in HSE06-D3(BJ) and RPBE (under 1%), and by 0.031 eV in rev-vdW-DF2 (3%). In the 38 quickest of 64 cases that were repeated whole, r²SCAN+rVV10's values differed by a median 0.013 eV (1%). But three of those searches ended with another path or site, and had values up to fourfold, or 1.5 eV, apart. RPBE has no dispersion term, so can put a state that dispersion binds, as it does a large adsorbed molecule, far too high. The methods' agreement is therefore also counted without it. A value “on a cluster” is a hybrid's on the slab, corrected to the named method on a cluster that is cut from it, and so isn't independent of that hybrid's."], "members": [{"member": "H₂O", "r²SCAN+rVV10": 1.43, "CCSD(T) on a cluster": 1.73, "HSE06-D3(BJ)": 1.52, "rev-vdW-DF2": 1.44, "RPBE": 1.63, "ωB97M-V on a cluster": 1.65}, {"member": "NH₃", "r²SCAN+rVV10": 1.42, "CCSD(T) on a cluster": 1.63, "HSE06-D3(BJ)": 1.45, "rev-vdW-DF2": 1.4, "RPBE": 1.56, "ωB97M-V on a cluster": 1.55}], "agreement": {"margin": 0.03, "all methods but CCSD(T) on a cluster and RPBE and ωB97M-V on a cluster": {"on_each_member's_sign": {"agree": 2, "disagree": 0}, "on_each_pair's_order": {"agree": 0, "disagree": 0, "too_close_to_tell": 1}}, "all methods": {"on_each_member's_sign": {"agree": 2, "disagree": 0}, "on_each_pair's_order": {"agree": 0, "disagree": 0, "too_close_to_tell": 1}}, "HSE06-D3(BJ) against r²SCAN+rVV10": {"on_each_member's_sign": {"agree": 2, "disagree": 0}, "on_each_pair's_order": {"agree": 0, "disagree": 0, "too_close_to_tell": 1}, "mean_difference": 0.06, "mean_absolute_difference_as_percent_of_the_mean_size": 4.2, "mean_absolute_difference_in_changes_between_members_as_percent_of_their_mean_size": null}, "rev-vdW-DF2 against r²SCAN+rVV10": {"on_each_member's_sign": {"agree": 2, "disagree": 0}, "on_each_pair's_order": {"agree": 0, "disagree": 0, "too_close_to_tell": 1}, "mean_difference": -0.005, "mean_absolute_difference_as_percent_of_the_mean_size": 1.1, "mean_absolute_difference_in_changes_between_members_as_percent_of_their_mean_size": null}, "CCSD(T) on a cluster against r²SCAN+rVV10": {"on_each_member's_sign": {"agree": 2, "disagree": 0}, "on_each_pair's_order": {"agree": 0, "disagree": 0, "too_close_to_tell": 1}, "mean_difference": 0.255, "mean_absolute_difference_as_percent_of_the_mean_size": 17.9, "mean_absolute_difference_in_changes_between_members_as_percent_of_their_mean_size": null}, "RPBE against r²SCAN+rVV10": {"on_each_member's_sign": {"agree": 2, "disagree": 0}, "on_each_pair's_order": {"agree": 0, "disagree": 0, "too_close_to_tell": 1}, "mean_difference": 0.17, "mean_absolute_difference_as_percent_of_the_mean_size": 11.9, "mean_absolute_difference_in_changes_between_members_as_percent_of_their_mean_size": null}, "ωB97M-V on a cluster against r²SCAN+rVV10": {"on_each_member's_sign": {"agree": 2, "disagree": 0}, "on_each_pair's_order": {"agree": 0, "disagree": 0, "too_close_to_tell": 1}, "mean_difference": 0.175, "mean_absolute_difference_as_percent_of_the_mean_size": 12.3, "mean_absolute_difference_in_changes_between_members_as_percent_of_their_mean_size": null}}}, {"quantity": "the largest rise on the whole way from the reactants to the products, any desorption included, in eV", "methods_and_checks": ["Plane-wave PAW DFT on slabs in VASP 6.6.1, with no zero-point terms. A learned potential proposed the structures, r²SCAN+rVV10 converged them, and any other method is a single point on those. This sort of step missed our check against measurements. Against 4 measured apparent activation energies, of silanes with silica's OH and of water with Al–CH₃, with zero-point terms added, r²SCAN+rVV10 was off by 0.27 eV on average (31% of their mean size), and too low in 2. On the same structures the error was 0.26 eV (30%) in HSE06-D3(BJ), 0.28 eV (33%) in rev-vdW-DF2, 0.48 eV (56%) in RPBE. Of 5 differences over 0.3 eV between those cases, r²SCAN+rVV10 had the right sign in 3, and was off by 0.45 eV (55%) on average. One reference was measured in supercritical CO₂, and one is our slope through two measured rates. No barrier of a metal precursor, or on a nitride, was checked. As a rough test of energies, one molecule's ligand exchanges in r²SCAN+rVV10 released this share of a whole cycle's measured heat, which includes the film's condensation: 72% for Al₂O₃. These checks, and any counts of repeated searches, are from calculations in our DFT code, another code. On our DFT code's structures for 81 cases, VASP's barriers and energies differed from that code's by a mean 0.016 eV in r²SCAN+rVV10 (1.4% of their mean size), by 0.009 eV or less in HSE06-D3(BJ) and RPBE (under 1%), and by 0.031 eV in rev-vdW-DF2 (3%). In the 38 quickest of 64 cases that were repeated whole, r²SCAN+rVV10's values differed by a median 0.013 eV (1%). But three of those searches ended with another path or site, and had values up to fourfold, or 1.5 eV, apart. RPBE has no dispersion term, so can put a state that dispersion binds, as it does a large adsorbed molecule, far too high. The methods' agreement is therefore also counted without it. A value “on a cluster” is a hybrid's on the slab, corrected to the named method on a cluster that is cut from it, and so isn't independent of that hybrid's."], "members": [{"member": "H₂O", "r²SCAN+rVV10": 1.43, "CCSD(T) on a cluster": 1.73, "HSE06-D3(BJ)": 1.52, "rev-vdW-DF2": 1.44, "RPBE": 1.63, "ωB97M-V on a cluster": 1.65}, {"member": "NH₃", "r²SCAN+rVV10": 1.42, "CCSD(T) on a cluster": 1.63, "HSE06-D3(BJ)": 1.45, "rev-vdW-DF2": 1.4, "RPBE": 1.56, "ωB97M-V on a cluster": 1.55}], "agreement": {"margin": 0.03, "all methods but CCSD(T) on a cluster and RPBE and ωB97M-V on a cluster": {"on_each_member's_sign": {"agree": 2, "disagree": 0}, "on_each_pair's_order": {"agree": 0, "disagree": 0, "too_close_to_tell": 1}}, "all methods": {"on_each_member's_sign": {"agree": 2, "disagree": 0}, "on_each_pair's_order": {"agree": 0, "disagree": 0, "too_close_to_tell": 1}}, "HSE06-D3(BJ) against r²SCAN+rVV10": {"on_each_member's_sign": {"agree": 2, "disagree": 0}, "on_each_pair's_order": {"agree": 0, "disagree": 0, "too_close_to_tell": 1}, "mean_difference": 0.06, "mean_absolute_difference_as_percent_of_the_mean_size": 4.2, "mean_absolute_difference_in_changes_between_members_as_percent_of_their_mean_size": null}, "rev-vdW-DF2 against r²SCAN+rVV10": {"on_each_member's_sign": {"agree": 2, "disagree": 0}, "on_each_pair's_order": {"agree": 0, "disagree": 0, "too_close_to_tell": 1}, "mean_difference": -0.005, "mean_absolute_difference_as_percent_of_the_mean_size": 1.1, "mean_absolute_difference_in_changes_between_members_as_percent_of_their_mean_size": null}, "CCSD(T) on a cluster against r²SCAN+rVV10": {"on_each_member's_sign": {"agree": 2, "disagree": 0}, "on_each_pair's_order": {"agree": 0, "disagree": 0, "too_close_to_tell": 1}, "mean_difference": 0.255, "mean_absolute_difference_as_percent_of_the_mean_size": 17.9, "mean_absolute_difference_in_changes_between_members_as_percent_of_their_mean_size": null}, "RPBE against r²SCAN+rVV10": {"on_each_member's_sign": {"agree": 2, "disagree": 0}, "on_each_pair's_order": {"agree": 0, "disagree": 0, "too_close_to_tell": 1}, "mean_difference": 0.17, "mean_absolute_difference_as_percent_of_the_mean_size": 11.9, "mean_absolute_difference_in_changes_between_members_as_percent_of_their_mean_size": null}, "ωB97M-V on a cluster against r²SCAN+rVV10": {"on_each_member's_sign": {"agree": 2, "disagree": 0}, "on_each_pair's_order": {"agree": 0, "disagree": 0, "too_close_to_tell": 1}, "mean_difference": 0.175, "mean_absolute_difference_as_percent_of_the_mean_size": 12.3, "mean_absolute_difference_in_changes_between_members_as_percent_of_their_mean_size": null}}}, {"quantity": "the saddle's energy from the gas, in eV", "methods_and_checks": ["Plane-wave PAW DFT on slabs in VASP 6.6.1, with no zero-point terms. A learned potential proposed the structures, r²SCAN+rVV10 converged them, and any other method is a single point on those. This sort of step missed our check against measurements. Against 4 measured apparent activation energies, of silanes with silica's OH and of water with Al–CH₃, with zero-point terms added, r²SCAN+rVV10 was off by 0.27 eV on average (31% of their mean size), and too low in 2. On the same structures the error was 0.26 eV (30%) in HSE06-D3(BJ), 0.28 eV (33%) in rev-vdW-DF2, 0.48 eV (56%) in RPBE. Of 5 differences over 0.3 eV between those cases, r²SCAN+rVV10 had the right sign in 3, and was off by 0.45 eV (55%) on average. One reference was measured in supercritical CO₂, and one is our slope through two measured rates. No barrier of a metal precursor, or on a nitride, was checked. As a rough test of energies, one molecule's ligand exchanges in r²SCAN+rVV10 released this share of a whole cycle's measured heat, which includes the film's condensation: 72% for Al₂O₃. These checks, and any counts of repeated searches, are from calculations in our DFT code, another code. On our DFT code's structures for 81 cases, VASP's barriers and energies differed from that code's by a mean 0.016 eV in r²SCAN+rVV10 (1.4% of their mean size), by 0.009 eV or less in HSE06-D3(BJ) and RPBE (under 1%), and by 0.031 eV in rev-vdW-DF2 (3%). In the 38 quickest of 64 cases that were repeated whole, r²SCAN+rVV10's values differed by a median 0.013 eV (1%). But three of those searches ended with another path or site, and had values up to fourfold, or 1.5 eV, apart. RPBE has no dispersion term, so can put a state that dispersion binds, as it does a large adsorbed molecule, far too high. The methods' agreement is therefore also counted without it. A value “on a cluster” is a hybrid's on the slab, corrected to the named method on a cluster that is cut from it, and so isn't independent of that hybrid's."], "members": [{"member": "H₂O", "r²SCAN+rVV10": 0.72, "CCSD(T) on a cluster": 1.11, "HSE06-D3(BJ)": 0.87, "rev-vdW-DF2": 0.79, "RPBE": 1.36, "ωB97M-V on a cluster": 1.01}, {"member": "NH₃", "r²SCAN+rVV10": 0.64, "CCSD(T) on a cluster": 0.97, "HSE06-D3(BJ)": 0.71, "rev-vdW-DF2": 0.66, "RPBE": 1.22, "ωB97M-V on a cluster": 0.88}], "agreement": {"margin": 0.03, "all methods but CCSD(T) on a cluster and RPBE and ωB97M-V on a cluster": {"on_each_member's_sign": {"agree": 2, "disagree": 0}, "on_each_pair's_order": {"agree": 1, "disagree": 0}}, "all methods": {"on_each_member's_sign": {"agree": 2, "disagree": 0}, "on_each_pair's_order": {"agree": 1, "disagree": 0}}, "HSE06-D3(BJ) against r²SCAN+rVV10": {"on_each_member's_sign": {"agree": 2, "disagree": 0}, "on_each_pair's_order": {"agree": 1, "disagree": 0}, "mean_difference": 0.11, "mean_absolute_difference_as_percent_of_the_mean_size": 16.2, "mean_absolute_difference_in_changes_between_members_as_percent_of_their_mean_size": 100.0}, "rev-vdW-DF2 against r²SCAN+rVV10": {"on_each_member's_sign": {"agree": 2, "disagree": 0}, "on_each_pair's_order": {"agree": 1, "disagree": 0}, "mean_difference": 0.045, "mean_absolute_difference_as_percent_of_the_mean_size": 6.6, "mean_absolute_difference_in_changes_between_members_as_percent_of_their_mean_size": 62.5}, "CCSD(T) on a cluster against r²SCAN+rVV10": {"on_each_member's_sign": {"agree": 2, "disagree": 0}, "on_each_pair's_order": {"agree": 1, "disagree": 0}, "mean_difference": 0.36, "mean_absolute_difference_as_percent_of_the_mean_size": 52.9, "mean_absolute_difference_in_changes_between_members_as_percent_of_their_mean_size": 75.0}, "RPBE against r²SCAN+rVV10": {"on_each_member's_sign": {"agree": 2, "disagree": 0}, "on_each_pair's_order": {"agree": 1, "disagree": 0}, "mean_difference": 0.61, "mean_absolute_difference_as_percent_of_the_mean_size": 89.7, "mean_absolute_difference_in_changes_between_members_as_percent_of_their_mean_size": 75.0}, "ωB97M-V on a cluster against r²SCAN+rVV10": {"on_each_member's_sign": {"agree": 2, "disagree": 0}, "on_each_pair's_order": {"agree": 1, "disagree": 0}, "mean_difference": 0.265, "mean_absolute_difference_as_percent_of_the_mean_size": 39.0, "mean_absolute_difference_in_changes_between_members_as_percent_of_their_mean_size": 62.5}}}, {"quantity": "the adsorption energy, in eV", "methods_and_checks": ["Plane-wave PAW DFT on slabs in VASP 6.6.1, with no zero-point terms. A learned potential proposed the structures, r²SCAN+rVV10 converged them, and any other method is a single point on those. This sort of step missed our check against measurements. Against 4 measured apparent activation energies, of silanes with silica's OH and of water with Al–CH₃, with zero-point terms added, r²SCAN+rVV10 was off by 0.27 eV on average (31% of their mean size), and too low in 2. On the same structures the error was 0.26 eV (30%) in HSE06-D3(BJ), 0.28 eV (33%) in rev-vdW-DF2, 0.48 eV (56%) in RPBE. Of 5 differences over 0.3 eV between those cases, r²SCAN+rVV10 had the right sign in 3, and was off by 0.45 eV (55%) on average. One reference was measured in supercritical CO₂, and one is our slope through two measured rates. No barrier of a metal precursor, or on a nitride, was checked. As a rough test of energies, one molecule's ligand exchanges in r²SCAN+rVV10 released this share of a whole cycle's measured heat, which includes the film's condensation: 72% for Al₂O₃. These checks, and any counts of repeated searches, are from calculations in our DFT code, another code. On our DFT code's structures for 81 cases, VASP's barriers and energies differed from that code's by a mean 0.016 eV in r²SCAN+rVV10 (1.4% of their mean size), by 0.009 eV or less in HSE06-D3(BJ) and RPBE (under 1%), and by 0.031 eV in rev-vdW-DF2 (3%). In the 38 quickest of 64 cases that were repeated whole, r²SCAN+rVV10's values differed by a median 0.013 eV (1%). But three of those searches ended with another path or site, and had values up to fourfold, or 1.5 eV, apart. RPBE has no dispersion term, so can put a state that dispersion binds, as it does a large adsorbed molecule, far too high. The methods' agreement is therefore also counted without it. A value “on a cluster” is a hybrid's on the slab, corrected to the named method on a cluster that is cut from it, and so isn't independent of that hybrid's."], "members": [{"member": "H₂O", "r²SCAN+rVV10": -0.71, "CCSD(T) on a cluster": -0.62, "HSE06-D3(BJ)": -0.65, "rev-vdW-DF2": -0.65, "RPBE": -0.27, "ωB97M-V on a cluster": -0.64}, {"member": "NH₃", "r²SCAN+rVV10": -0.77, "CCSD(T) on a cluster": -0.66, "HSE06-D3(BJ)": -0.74, "rev-vdW-DF2": -0.74, "RPBE": -0.34, "ωB97M-V on a cluster": -0.68}], "agreement": {"margin": 0.03, "all methods but CCSD(T) on a cluster and RPBE and ωB97M-V on a cluster": {"on_each_member's_sign": {"agree": 2, "disagree": 0}, "on_each_pair's_order": {"agree": 1, "disagree": 0}}, "all methods": {"on_each_member's_sign": {"agree": 2, "disagree": 0}, "on_each_pair's_order": {"agree": 1, "disagree": 0}}, "HSE06-D3(BJ) against r²SCAN+rVV10": {"on_each_member's_sign": {"agree": 2, "disagree": 0}, "on_each_pair's_order": {"agree": 1, "disagree": 0}, "mean_difference": 0.045, "mean_absolute_difference_as_percent_of_the_mean_size": 6.1, "mean_absolute_difference_in_changes_between_members_as_percent_of_their_mean_size": 50.0}, "rev-vdW-DF2 against r²SCAN+rVV10": {"on_each_member's_sign": {"agree": 2, "disagree": 0}, "on_each_pair's_order": {"agree": 1, "disagree": 0}, "mean_difference": 0.045, "mean_absolute_difference_as_percent_of_the_mean_size": 6.1, "mean_absolute_difference_in_changes_between_members_as_percent_of_their_mean_size": 50.0}, "CCSD(T) on a cluster against r²SCAN+rVV10": {"on_each_member's_sign": {"agree": 2, "disagree": 0}, "on_each_pair's_order": {"agree": 1, "disagree": 0}, "mean_difference": 0.1, "mean_absolute_difference_as_percent_of_the_mean_size": 13.5, "mean_absolute_difference_in_changes_between_members_as_percent_of_their_mean_size": 33.3}, "RPBE against r²SCAN+rVV10": {"on_each_member's_sign": {"agree": 2, "disagree": 0}, "on_each_pair's_order": {"agree": 1, "disagree": 0}, "mean_difference": 0.435, "mean_absolute_difference_as_percent_of_the_mean_size": 58.8, "mean_absolute_difference_in_changes_between_members_as_percent_of_their_mean_size": 16.7}, "ωB97M-V on a cluster against r²SCAN+rVV10": {"on_each_member's_sign": {"agree": 2, "disagree": 0}, "on_each_pair's_order": {"agree": 1, "disagree": 0}, "mean_difference": 0.08, "mean_absolute_difference_as_percent_of_the_mean_size": 10.8, "mean_absolute_difference_in_changes_between_members_as_percent_of_their_mean_size": 33.3}}}, {"quantity": "the reaction energy, in eV", "methods_and_checks": ["Plane-wave PAW DFT on slabs in VASP 6.6.1, with no zero-point terms. A learned potential proposed the structures, r²SCAN+rVV10 converged them, and any other method is a single point on those. This sort of step missed our check against measurements. Against 4 measured apparent activation energies, of silanes with silica's OH and of water with Al–CH₃, with zero-point terms added, r²SCAN+rVV10 was off by 0.27 eV on average (31% of their mean size), and too low in 2. On the same structures the error was 0.26 eV (30%) in HSE06-D3(BJ), 0.28 eV (33%) in rev-vdW-DF2, 0.48 eV (56%) in RPBE. Of 5 differences over 0.3 eV between those cases, r²SCAN+rVV10 had the right sign in 3, and was off by 0.45 eV (55%) on average. One reference was measured in supercritical CO₂, and one is our slope through two measured rates. No barrier of a metal precursor, or on a nitride, was checked. As a rough test of energies, one molecule's ligand exchanges in r²SCAN+rVV10 released this share of a whole cycle's measured heat, which includes the film's condensation: 72% for Al₂O₃. These checks, and any counts of repeated searches, are from calculations in our DFT code, another code. On our DFT code's structures for 81 cases, VASP's barriers and energies differed from that code's by a mean 0.016 eV in r²SCAN+rVV10 (1.4% of their mean size), by 0.009 eV or less in HSE06-D3(BJ) and RPBE (under 1%), and by 0.031 eV in rev-vdW-DF2 (3%). In the 38 quickest of 64 cases that were repeated whole, r²SCAN+rVV10's values differed by a median 0.013 eV (1%). But three of those searches ended with another path or site, and had values up to fourfold, or 1.5 eV, apart. RPBE has no dispersion term, so can put a state that dispersion binds, as it does a large adsorbed molecule, far too high. The methods' agreement is therefore also counted without it. A value “on a cluster” is a hybrid's on the slab, corrected to the named method on a cluster that is cut from it, and so isn't independent of that hybrid's."], "members": [{"member": "H₂O", "r²SCAN+rVV10": -1.46, "CCSD(T) on a cluster": -1.35, "HSE06-D3(BJ)": -1.29, "rev-vdW-DF2": -1.35, "RPBE": -1.08, "ωB97M-V on a cluster": -1.37}, {"member": "NH₃", "r²SCAN+rVV10": -0.94, "CCSD(T) on a cluster": -0.85, "HSE06-D3(BJ)": -0.84, "rev-vdW-DF2": -0.91, "RPBE": -0.61, "ωB97M-V on a cluster": -0.86}], "agreement": {"margin": 0.03, "all methods but CCSD(T) on a cluster and RPBE and ωB97M-V on a cluster": {"on_each_member's_sign": {"agree": 2, "disagree": 0}, "on_each_pair's_order": {"agree": 1, "disagree": 0}}, "all methods": {"on_each_member's_sign": {"agree": 2, "disagree": 0}, "on_each_pair's_order": {"agree": 1, "disagree": 0}}, "HSE06-D3(BJ) against r²SCAN+rVV10": {"on_each_member's_sign": {"agree": 2, "disagree": 0}, "on_each_pair's_order": {"agree": 1, "disagree": 0}, "mean_difference": 0.135, "mean_absolute_difference_as_percent_of_the_mean_size": 11.2, "mean_absolute_difference_in_changes_between_members_as_percent_of_their_mean_size": 13.5}, "rev-vdW-DF2 against r²SCAN+rVV10": {"on_each_member's_sign": {"agree": 2, "disagree": 0}, "on_each_pair's_order": {"agree": 1, "disagree": 0}, "mean_difference": 0.07, "mean_absolute_difference_as_percent_of_the_mean_size": 5.8, "mean_absolute_difference_in_changes_between_members_as_percent_of_their_mean_size": 15.4}, "CCSD(T) on a cluster against r²SCAN+rVV10": {"on_each_member's_sign": {"agree": 2, "disagree": 0}, "on_each_pair's_order": {"agree": 1, "disagree": 0}, "mean_difference": 0.1, "mean_absolute_difference_as_percent_of_the_mean_size": 8.3, "mean_absolute_difference_in_changes_between_members_as_percent_of_their_mean_size": 3.8}, "RPBE against r²SCAN+rVV10": {"on_each_member's_sign": {"agree": 2, "disagree": 0}, "on_each_pair's_order": {"agree": 1, "disagree": 0}, "mean_difference": 0.355, "mean_absolute_difference_as_percent_of_the_mean_size": 29.6, "mean_absolute_difference_in_changes_between_members_as_percent_of_their_mean_size": 9.6}, "ωB97M-V on a cluster against r²SCAN+rVV10": {"on_each_member's_sign": {"agree": 2, "disagree": 0}, "on_each_pair's_order": {"agree": 1, "disagree": 0}, "mean_difference": 0.085, "mean_absolute_difference_as_percent_of_the_mean_size": 7.1, "mean_absolute_difference_in_changes_between_members_as_percent_of_their_mean_size": 1.9}}}]}